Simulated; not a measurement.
{"formula": "ScZnSi", "space_group": "P6_3/mmc", "property": "Bader charges", "method": {"name": "r²SCAN, with Bader's analysis of the density", "program": "our DFT code", "known_error": "In our tests on over 100 crystals, our DFT code's and VASP's mean charges of an element differed by 0.01 e in the median, and by about 0.3 e at most, in perchlorates, where our DFT code's match a calculation with all the electrons."}, "notes": ["A Bader charge is not an oxidation state: in a salt it's usually smaller, and in an alloy it also counts how the atoms share the space.", "Our own script averages the atoms' charges, and gives any maximum of the density on a bond between two like atoms of a non-metal or metalloid to those atoms.", "Electrons between the atoms, as in an electride, count as an atom's unless the density has a maximum there."], "values": {"mean_charges_e": {"Sc": 1.48, "Zn": -0.38, "Si": -1.1}, "mean_basin_volumes_Å3": {"Sc": 11.4, "Zn": 16.1, "Si": 22.0}}, "structure": {"cell": {"a": 4.12, "c": 6.734}, "sites": [["Sc", "2a", 0, 0, 0], ["Zn", "2c", "1/3", "2/3", 0.25], ["Si", "2d", "1/3", "2/3", 0.75]], "relaxed_in": "r²SCAN", "starting_structure": "a calculated one from the Alexandria database"}, "ground_state": {"method": "r²SCAN", "program": "our DFT code", "energy_above_hull_meV_per_atom": 29, "magnetic_order": "none"}, "notes_on_the_results": {"notes": ["The remaining notes are on the crystal's structure and ground state.", "Another structure of this formula, one from Alexandria in space group Pnma, lies 17 meV per atom below the crystal."]}, "run_times": {"this_property": ["Our DFT code, r²SCAN single point with Bader charges (6 atoms, 1,152 k-points): 19 s on 4 vCPUs (Intel Xeon)."]}}